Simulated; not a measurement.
{"formula": "Pb2HgO2Cl2", "space_group": "C2/m", "property": "Seebeck coefficient against doping and temperature", "of": {"carriers": "holes"}, "method": {"name": "Boltzmann equation at a constant relaxation time, on r²SCAN's bands with spin–orbit coupling and without rVV10", "program": "The DFT code and BoltzTraP2 26.3.1", "known_error": "In our only tests with gaps over 1 eV in r²SCAN, on three oxides and TiCoSb, whose gaps reach 2.2 eV, it fell short of all 14 measured coefficients, typically by a third."}, "notes": ["BoltzTraP2 interpolated the bands from 282 k-points that symmetry leaves distinct, and misses further points near the edges by about 1 meV.", "Each mass is that of one parabolic band with as many holes and the same conductivity or Seebeck coefficient.", "The values without an axis are for grains of all orientations side by side. In so low a symmetry the axes are the conductivity's principal ones, which are found anew at each doping and temperature.", "While one sign of carrier conducts, the coefficient depends on how the relaxation time changes with energy, and not on its length. The second set of values has scattering in proportion to the density of states, which in doped crystals missed measurements by more, nearly always falling short, and sometimes had the wrong sign.", "Doping only moves the Fermi level in the static crystal's bands, which is crude at 10²¹ per cm³. Phonon drag and polarons are left out, and whether the crystal can be so doped or so heated isn't calculated.", "The remaining notes are on the crystal's structure and ground state.", "The gap in r²SCAN+rVV10 is typically 20 to 30% too narrow, by our tests.", "With spin–orbit coupling a gap in r²SCAN+rVV10 is usually too narrow, so it needn't be nearer the real one than the gap without."], "values": {"net_doping_per_cm3": [1e+18, 1e+19, 1e+20, 1e+21], "seebeck_coefficient_microvolt_per_K": {"300 K": [494, 300, 132, 47], "600 K": [607, 410, 225, 89], "900 K": [678, 480, 288, 129]}, "seebeck_coefficient_with_scattering_by_density_of_states_microvolt_per_K": {"300 K": [433, 240, 75, 22], "600 K": [525, 328, 142, 32], "900 K": [588, 390, 198, 52]}, "seebeck_coefficient_by_axis_microvolt_per_K": {"best conducting": {"300 K": [491, 296, 126, 58], "600 K": [596, 399, 219, 98], "900 K": [688, 490, 301, 133]}, "second": {"300 K": [494, 299, 130, 51], "600 K": [606, 409, 224, 92], "900 K": [677, 479, 288, 127]}, "third": {"300 K": [499, 305, 142, 22], "600 K": [623, 426, 233, 70], "900 K": [666, 468, 273, 124]}}, "conductivity_over_relaxation_time_1e18_per_ohm_m_s": {"300 K": [0.027, 0.27, 2.6, 18], "600 K": [0.024, 0.24, 2.3, 17], "900 K": [0.02, 0.2, 1.9, 15]}, "conductivity_over_relaxation_time_by_axis_1e18_per_ohm_m_s": {"best conducting": {"300 K": [0.032, 0.32, 2.9, 23], "600 K": [0.026, 0.26, 2.4, 21], "900 K": [0.021, 0.21, 2.1, 18]}, "second": {"300 K": [0.029, 0.28, 2.7, 18], "600 K": [0.024, 0.24, 2.3, 17], "900 K": [0.02, 0.2, 2.0, 16]}, "third": {"300 K": [0.022, 0.22, 2.1, 13], "600 K": [0.021, 0.21, 2.0, 12], "900 K": [0.018, 0.18, 1.7, 11]}}, "fermi_level_below_the_valence_band_top_eV": {"300 K": [-0.08, -0.02, 0.07, 0.24], "600 K": [-0.23, -0.11, 0.02, 0.23], "900 K": [-0.41, -0.23, -0.04, 0.2]}, "conductivity_mass_in_electron_masses": {"300 K": [1.0, 1.0, 1.1, 1.6], "600 K": [1.2, 1.2, 1.3, 1.7], "900 K": [1.4, 1.4, 1.5, 1.9]}, "seebeck_mass_in_electron_masses": {"300 K": [1.0, 1.0, 1.1, 1.6], "600 K": [1.2, 1.2, 1.3, 1.6], "900 K": [1.4, 1.4, 1.4, 1.6]}, "highest_power_factor_over_relaxation_time_1e10_W_per_m_K2_s": {"300 K": 5.1, "600 K": 15, "900 K": 25}, "doping_at_that_power_factor_per_cm3": {"300 K": 4e+20, "600 K": 5e+20, "900 K": 8e+20}, "seebeck_coefficient_at_that_power_factor_microvolt_per_K": {"300 K": 75, "600 K": 128, "900 K": 144}, "with_a_coefficient_of_at_least_100_microvolt_per_K": {"highest_power_factor_over_relaxation_time_1e10_W_per_m_K2_s": {"300 K": 4.8}, "doping_at_that_power_factor_per_cm3": {"300 K": 2e+20}, "seebeck_coefficient_at_that_power_factor_microvolt_per_K": {"300 K": 100}}, "gap_of_these_bands_eV": 2.43}, "structure": {"cell": {"a": 11.723, "b": 3.907, "c": 7.841, "beta": 123.06}, "sites": [["Pb", "4i", 0.18, 0, 0.753], ["Hg", "2a", 0, 0, 0], ["O", "4i", 0.1933, 0, 0.0653], ["Cl", "4i", 0.4314, 0, 0.662]], "relaxed_in": "r²SCAN+rVV10", "starting_structure": "a calculated one from the Materials Project"}, "ground_state": {"method": "r²SCAN+rVV10", "program": "dft", "energy_above_hull_meV_per_atom": 0, "magnetic_order": "none"}, "notes_on_the_results": {"notes": ["The bands have a gap of 2.43 eV, against a gap of 2.64 eV without spin–orbit coupling.", "Within 0.3 eV of their top, the valence bands have maxima at the zone-boundary point k = (1, 0, 0) (one valley) and at the zone-boundary point k = (1, 0, −0.5) (one valley, 0.14 eV lower). Here k is in the reciprocal axes of the conventional cell. Valleys with a barrier of under 15 meV between them count as one.", "The highest power factor is sought among the dopings of 10¹⁷ to 10²¹ per cm³ that give the coefficient the carriers' own sign, and leave the Fermi level within 0.5 eV of the gap. At 300 K its coefficient is under 100 μV/K in size, so the carriers' own conduction of heat would leave a poor thermoelectric."]}, "run_times": {"this_property": ["r²SCAN single point, 2 runs (7 atoms): 6 s (60 k-points) and 9 s (288 k-points) on 4 vCPUs (AMD EPYC).", "r²SCAN single point with band energies, 2 runs (7 atoms, 60 k-points): 8 s (bands at 29 k-points) and 15 s (bands at 150 k-points) on 4 vCPUs (AMD EPYC).", "r²SCAN+SOC single point with band energies, 3 runs (7 atoms, 60 k-points): from 7 s (bands at 49 k-points) to 19 s (bands at 184 k-points) on 16 vCPUs (AMD EPYC), summing to 37 s.", "BoltzTraP2, band interpolation and Boltzmann transport (7 atoms, 5 bands, 282 irreducible k-points): 8 s on 4 vCPUs (AMD EPYC).", "BoltzTraP2, band interpolation and search for valleys (7 atoms, 5 bands, 282 irreducible k-points): 5 s on 4 vCPUs (AMD EPYC).", "Together these used 13 vCPU-minutes."]}}